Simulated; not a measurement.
{"formula": "Ba2NpHfO6", "space_group": "C2/m", "property": "Mössbauer parameters", "of": {"nucleus": "237Np"}, "method": {"name": "r²SCAN", "program": "dft", "known_error": "In our tests its isomer shifts missed 6 measured ones by 6 mm/s on average, of a range of 92."}, "notes": ["The parameters are for atoms at rest. They are calculated with harder PAW data than usual. Velocities are for the γ ray of 59.54 keV. They are calculated without the U, on the structure and in the magnetic order that r²SCAN+U gave. The coupling is eQVzz, for the ground level's tabulated quadrupole moment Q of +3886 mb (Stone, IAEA, INDC(NDS)-0833, 2021).", "The isomer shift is against NpAl₂, from the density at the nucleus by a straight line that is fitted to the measured shifts of 6 sites. So few sites, of which only one is in a metal, make the known error itself unsure. The one of Np(VI) was missed by 16 mm/s when it was left out of the fit. We haven't compared this nucleus's calculated couplings with measured ones.", "Spin–orbit coupling is left out, which can move the gradients at and beside Np and Hf. In our tests it moved some heavy elements' by next to nothing, and Bi's in Bi₂Se₃ by over half.", "The gradients are those of the magnetic state, whose order, uneven filling of the orbitals or slight distortion can give a site a gradient or an asymmetry that the structure's symmetry forbids.", "The remaining notes are on the crystal's structure and ground state.", "The ground state's moments on neptunium are the spins alone, without the orbital moments that spin–orbit coupling brings. The real moments on neptunium, and their order, may be quite different, or they may vanish.", "With spin–orbit coupling a gap in r²SCAN+U is usually too narrow, so it needn't be nearer the real one than the gap without.", "r²SCAN+U can choose the wrong magnetic order, or give one to a crystal that really has none."], "caution": "The crystal's structure or ground state is in some doubt; see the notes after the results.", "structure": {"cell": {"a": 10.496, "b": 6.067, "c": 6.102, "beta": 125.39}, "sites": [["Ba", "4i", 0.2494, 0, 0.7459], ["Np", "2a", 0, 0, 0], ["Hf", "2d", 0, 0.5, 0.5], ["O", "4i", 0.2588, 0, 0.2017], ["O", "8j", 0.0303, 0.2577, 0.2896]], "relaxed_in": "r²SCAN+U (U = 1 eV on Np)", "starting_structure": "a calculated one from the Open Quantum Materials Database"}, "values": {"sites": {"Np": {"isomer_shift_mm_per_s": -11, "quadrupole_coupling_mm_per_s": null}}}, "ground_state": {"method": "r²SCAN+U", "program": "dft", "energy_above_hull_meV_per_atom": 14, "magnetic_order": "antiferromagnetic"}, "notes_on_the_results": {"notes": ["At Np the calculation gives a quadrupole coupling eQVzz of −12.20 mm/s, from Vzz = −6.24 at 46° to its shortest bond (to O) and η = 0.81, with Vzz in 10²¹ V/m².", "No quadrupole coupling is given as a value, since the f shell may be partly filled, and this calculation can't be relied on for which of its orbitals are filled.", "No hyperfine field is given, since at Np it usually comes mostly from the 5f electrons' orbital moment, which needs spin–orbit coupling.", "The remaining notes are on the crystal's structure and ground state.", "The crystal's relaxation began in space group P-1 with 10 atoms in the primitive cell, and ended within 0.03 Å of the higher symmetry of space group C2/m.", "The electrons with a U may settle in several states, and this is the lowest that a search found in this cell."]}, "run_times": {"this_property": ["r²SCAN single point, 2 runs (20 atoms, spin-polarised): 36 s (32 k-points) and 95 s (108 k-points) on 16 vCPUs (Intel Xeon).", "r²SCAN single point with electric field gradients (20 atoms, 108 k-points, spin-polarised, 800 eV cutoff): 2.6 min on 16 vCPUs (Intel Xeon).", "Together these used 77 vCPU-minutes."]}}